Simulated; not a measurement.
{"formula": "TbHo3S6", "space_group": "P2_1/m", "property": "point defect", "of": {"defect": "Tb on Ho's site", "site": ["Ho", "2e", 0.682, 0.25, 0.0032]}, "method": {"name": "r²SCAN supercell at one k-point, searched from several starting structures in PBEsol, corrected for its size, and set against HSE06's band edges, with the 4f electrons of Tb held in the core, as many as Tb³⁺ has", "program": "VASP 6.6.1, with our DFT code for the band edges and the permittivity, and pydefect 0.10.1 for the correction", "known_error": "This sort of defect wasn't checked systematically, but donors' levels deeper than 0.1 eV were 0.4 eV from measured ones on average, and anion vacancies' 0.6 eV; any level at which the 4f shell of Tb gains or loses an electron is missing, and so is any charge that needs one; formation energies were 0.5 eV off for Schottky and Frenkel pairs, nearly all in halides, and a like calculation of neutral oxygen vacancies was 0.8 eV off."}, "notes": ["An electron that might trap itself beside it wasn't sought. Only the nearest neighbours are listed, so longer bonds may be left out.", "The remaining notes are on the crystal's structure and ground state.", "Tb and Ho are calculated as trivalent, with their 4f electrons held in the core, so those moments and levels are left out. Their PAW files are pslibrary's, regenerated with an added f projector that was set by agreement with VASP.", "The gap in r²SCAN is typically 20 to 30% too narrow, by our tests."], "values": {"host_band_gap_eV": 1.9, "stable_charges": [0], "transition_levels": [], "formation_energy_with_fermi_level_at_valence_band_top_eV": {"+2": 0.36, "0": -0.05}, "formation_energy_with_fermi_level_in_mid_gap_eV": -0.05, "growth_for_these_energies": {"favours_the_defect": "most", "chemical_potentials_from_elements_at_0_K_eV": {"Tb": -2.13, "Ho": -2.13}, "in_equilibrium_with": ["solid Ho₂S₃ (structure by analogy)", "solid Tb₂S₃ from the Materials Project"]}}, "structure": {"cell": {"a": 10.966, "b": 3.925, "c": 11.233, "beta": 108.77}, "sites": [["Tb", "2e", 0.0452, 0.25, 0.1913], ["Ho", "2e", 0.1611, 0.25, 0.5843], ["Ho", "2e", 0.4343, 0.25, 0.3317], ["Ho", "2e", 0.682, 0.25, 0.0032], ["S", "2e", 0.1122, 0.25, 0.9626], ["S", "2e", 0.3973, 0.25, 0.5623], ["S", "2e", 0.4774, 0.25, 0.1127], ["S", "2e", 0.7433, 0.25, 0.7757], ["S", "2e", 0.8077, 0.25, 0.2509], ["S", "2e", 0.9184, 0.25, 0.5975]], "relaxed_in": "r²SCAN", "starting_structure": "a calculated one from the Alexandria database"}, "ground_state": {"method": "r²SCAN", "program": "our DFT code", "energy_above_hull_meV_per_atom": 3, "magnetic_order_without_4f_moments": "none"}, "notes_on_the_results": {"notes": ["Charges from +2 to −2 were calculated, in a supercell of 60 atoms whose images lie 11.0 Å apart. There, at one mean-value k-point, away from Γ, VASP relaxed 18 defect structures with PBEsol, and then, with r²SCAN, the best at each charge that the defect held. A relaxation stops, often at its first step in the second functional, once it is predicted to gain under 4 meV more in the first or 8 meV in the second, and that gain is counted. One that runs out of steps may have up to 50 meV left. The size correction (after Kumagai and Oba) uses a static permittivity of 14.6 to 17.7 by axis. Of three sites it is on the one that is lowest at a charge of 0, by 0.05 and 0.07 eV in PBEsol. Its other charges were started only there, and on another site its levels may differ.", "Aligned by the mean electrostatic potential, HSE06's valence-band top lies 0.36 eV below r²SCAN's, and its conduction-band bottom 0.10 eV above r²SCAN's, whose gap is 1.44 eV with the supercell's settings. The 4f electrons of Tb and Ho are held in the core, so any band edge, level or trapping that they would bring is left out. Unless it is said below, a deep level stays put while those edges move, so its depth changes by that edge's shift.", "The defect is neutral at every Fermi level, with no level in the gap. No positive state was found to be stable in the gap (though the crossing (+2/0) lies only 0.21 eV inside the valence band).", "At a charge of 0, it has 7 S at 2.69 to 2.94 Å, where Ho had 7 S at 2.67 to 2.92 Å.", "At a charge of +2 it or the atoms near it can rearrange, but the best such structure that was found misses being stable by 0.41 eV where it comes nearest: it has 7 S at 2.59 to 3.06 Å, where Ho had 7 S at 2.67 to 2.92 Å, and lies 0.4 Å off the site, and 2 S atoms have moved 0.7 to 0.8 Å off their sites, and two S have formed a bond of 2.15 Å.", "These energies put the crystal 3 meV per atom above its competing phases of other formulas, which is within the functional's error, so it is taken as level with them, which narrows the chemical potentials' range or fixes them.", "When neutral it costs about nothing, so it mixes freely with the host."]}, "run_times": {"this_property": ["Our DFT code, r²SCAN single point (20 atoms, 24 k-points): 16 s on 4 vCPUs (Intel Xeon).", "Our DFT code, HSE06 single point (20 atoms, 48 k-points): 2.0 min on 32 vCPUs (Intel Xeon).", "Our DFT code, r²SCAN single point with band energies (20 atoms, 48 k-points, bands at 4 k-points): 31 s on 4 vCPUs (Intel Xeon).", "Our DFT code, r²SCAN DFPT Γ-point phonons, permittivity and Born charges with their ground state (20 atoms, 48 k-points, 336-point k-mesh for the field's response in a reduced basis): 26 min on 16 vCPUs (Intel Xeon).", "pydefect, finite-size charge corrections, 20 runs: 2 to 4 s each on 4 vCPUs, summing to 45 s.", "Its runs, timed or not, include those on the perfect crystal, and any on an element, but not those behind its hull of competing phases."]}}